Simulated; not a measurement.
{"formula": "Ta2Te3", "space_group": "C2/m", "property": "band gap", "method": {"name": "HSE06, without phonons or spin–orbit coupling, but for the values that name the coupling", "program": "dft", "known_error": "In our tests HSE06 closed several narrow gaps, of up to 0.3 eV, and an optical one of 0.75 eV. A zero can also be false where the real crystal has a lower symmetry."}, "notes": ["The calculation keeps the crystal's symmetry, so it could miss a gap that needs orbitals or charges to order, or atoms to pair."], "caution": "The crystal's structure or ground state is in some doubt; see the notes after the results.", "values": {"band_gap_eV": 0.0, "band_gap_with_spin_orbit_eV": 0.0}, "structure": {"cell": {"a": 14.675, "b": 3.518, "c": 12.292, "beta": 123.48}, "sites": [["Ta", "4i", 0.0835, 0, 0.1448], ["Ta", "4i", 0.2721, 0, 0.6117], ["Te", "4i", 0.0695, 0, 0.3611], ["Te", "4i", 0.3103, 0, 0.2878], ["Te", "4i", 0.3968, 0, 0.0277]], "relaxed_in": "r²SCAN+rVV10", "starting_structure": "a measured one from the Crystallography Open Database"}, "ground_state": {"method": "r²SCAN+rVV10", "program": "dft", "energy_above_hull_meV_per_atom": 0, "band_gap_eV": 0.0, "band_gap_with_spin_orbit_eV": 0.0, "magnetic_order": "none"}, "notes_on_the_results": {"notes": ["When HSE06 is made self-consistent with spin–orbit coupling, there is still no gap.", "The remaining notes are on the crystal's structure and ground state.", "Learned potentials relaxed some other structures of this formula and put them higher, and DFT didn't calculate them, so one may still be lower."]}, "run_times": {"this_property": ["HSE06 single point with band energies (10 atoms, 81 k-points, bands at 9 k-points): 4.0 min on 16 vCPUs (AMD EPYC).", "HSE06 single point (10 atoms, 81 k-points): 3.8 min on 16 vCPUs (AMD EPYC).", "r²SCAN+SOC single point with band energies (10 atoms, 120 k-points, with a search for the band edges): 7.7 min on 16 vCPUs (AMD EPYC).", "HSE06+SOC single point with band energies (10 atoms, 81 k-points, bands at 5 k-points): 75 min on 32 vCPUs (AMD EPYC).", "r²SCAN single point (10 atoms, 48 k-points): 33 s on 4 vCPUs (Intel Xeon).", "r²SCAN single point (10 atoms, 400 k-points): 20 s on 16 vCPUs (Intel Xeon).", "r²SCAN single point with band energies (10 atoms, 225 k-points, bands at 236 k-points): 28 s on 16 vCPUs (Intel Xeon).", "Together these used 44 vCPU-hours."]}}